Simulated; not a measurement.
{"formula": "Ag2HgSnSe2S2", "space_group": "C2", "property": "Seebeck coefficient against doping and temperature", "of": {"carriers": "holes"}, "method": {"name": "Boltzmann equation at a constant relaxation time, on HSE06's bands with spin–orbit coupling, as our own script fitted them to its levels and r²SCAN's", "program": "The DFT code and BoltzTraP2 26.3.1", "known_error": "In our tests on 16 doped crystals with gaps under 1 eV in r²SCAN, it missed 66 measured coefficients by 20 μV/K in the median, and nine in ten by under 70."}, "notes": ["BoltzTraP2 interpolated the bands from 404 k-points that symmetry leaves distinct, and misses further points near the edges by about 2 meV.", "Each mass is that of one parabolic band with as many holes and the same conductivity or Seebeck coefficient. Those are of the holes alone, and count the undoped crystal's own among them.", "The values without an axis are for grains of all orientations side by side. In so low a symmetry the axes are the conductivity's principal ones, which are found anew at each doping and temperature.", "While one sign of carrier conducts, the coefficient depends on how the relaxation time changes with energy, and not on its length. The second set of values has scattering in proportion to the density of states, which in doped crystals missed measurements by more, nearly always falling short, and sometimes had the wrong sign.", "Doping only moves the Fermi level in the static crystal's bands, which is crude at 10²¹ per cm³. Phonon drag and polarons are left out, and whether the crystal can be so doped or so heated isn't calculated.", "The remaining notes are on the crystal's structure and ground state.", "r²SCAN+rVV10 puts Cu's and Ag's filled d levels too high, so such a compound's gap is typically 0.6 to 1.1 eV too narrow, and can close."], "caution": "Some of these results are doubtful; see the notes after them.", "structure": {"cell": {"a": 13.379, "b": 5.81, "c": 5.873, "beta": 115.6}, "sites": [["Ag", "4c", 0.2463, 0, 0.2898], ["Hg", "2a", 0, 0.5577, 0], ["Sn", "2b", 0, 0.0416, 0.5], ["Se", "4c", 0.1335, 0.7855, 0.8565], ["S", "4c", 0.1155, 0.2673, 0.3618]], "relaxed_in": "r²SCAN+rVV10", "starting_structure": "a calculated one from the Open Quantum Materials Database"}, "values": {"net_doping_per_cm3": [1e+18, 1e+19, 1e+20, 1e+21], "seebeck_coefficient_microvolt_per_K": {"300 K": [512, 320, 159, 64], "600 K": [645, 450, 263, 120], "900 K": [273, 515, 329, 159]}, "seebeck_coefficient_with_scattering_by_density_of_states_microvolt_per_K": {"300 K": [397, 212, 81, 13], "600 K": [478, 338, 162, 44], "900 K": [-458, 170, 222, 78]}, "seebeck_coefficient_by_axis_microvolt_per_K": {"best conducting": {"300 K": [511, 319, 161, 57], "600 K": [640, 445, 258, 111], "900 K": [289, 507, 321, 164]}, "second": {"300 K": [509, 317, 156, 69], "600 K": [646, 451, 266, 125], "900 K": [278, 519, 334, 154]}, "third": {"300 K": [516, 324, 160, 68], "600 K": [650, 455, 268, 124], "900 K": [247, 519, 333, 159]}}, "conductivity_over_relaxation_time_1e18_per_ohm_m_s": {"300 K": [0.038, 0.38, 3.5, 30], "600 K": [0.033, 0.33, 3.2, 28], "900 K": [0.049, 0.3, 2.9, 26]}, "conductivity_over_relaxation_time_by_axis_1e18_per_ohm_m_s": {"best conducting": {"300 K": [0.044, 0.43, 4.0, 33], "600 K": [0.037, 0.37, 3.6, 30], "900 K": [0.052, 0.32, 3.1, 28]}, "second": {"300 K": [0.04, 0.39, 3.6, 31], "600 K": [0.034, 0.34, 3.3, 30], "900 K": [0.051, 0.31, 3.0, 27]}, "third": {"300 K": [0.031, 0.31, 2.9, 26], "600 K": [0.028, 0.28, 2.7, 25], "900 K": [0.044, 0.26, 2.5, 23]}}, "undoped_seebeck_coefficient_microvolt_per_K": {"600 K": -443, "900 K": -289}, "undoped_seebeck_coefficient_with_scattering_by_density_of_states_microvolt_per_K": {"600 K": -610, "900 K": -394}, "undoped_seebeck_coefficient_by_axis_microvolt_per_K": {"best conducting": {"600 K": -444, "900 K": -286}, "second": {"600 K": -422, "900 K": -278}, "third": {"600 K": -465, "900 K": -305}}, "undoped_conductivity_over_relaxation_time_1e18_per_ohm_m_s": {"600 K": 0.0031, "900 K": 0.066}, "undoped_conductivity_over_relaxation_time_by_axis_1e18_per_ohm_m_s": {"best conducting": {"600 K": 0.0032, "900 K": 0.069}, "second": {"600 K": 0.0032, "900 K": 0.068}, "third": {"600 K": 0.0028, "900 K": 0.062}}, "undoped_carriers_of_each_sign_per_cm3": {"600 K": 1.3e+16, "900 K": 3.1e+17}, "fermi_level_below_the_valence_band_top_eV": {"300 K": [-0.08, -0.01, 0.07, 0.23], "600 K": [-0.23, -0.11, 0.02, 0.2], "900 K": [-0.41, -0.24, -0.06, 0.17]}, "conductivity_mass_in_electron_masses": {"300 K": [0.74, 0.75, 0.8, 0.94], "600 K": [0.85, 0.85, 0.87, 1.0], "900 K": [0.96, 0.96, 0.97, 1.1]}, "seebeck_mass_in_electron_masses": {"300 K": [1.2, 1.2, 1.4, 2.2], "600 K": [1.6, 1.7, 1.8, 2.2], "900 K": [1.9, 1.9, 2.0, 2.2]}, "highest_power_factor_over_relaxation_time_1e10_W_per_m_K2_s": {"300 K": 12, "600 K": 41, "900 K": 65}, "doping_at_that_power_factor_per_cm3": {"300 K": 1e+21, "600 K": 1e+21, "900 K": 1e+21}, "seebeck_coefficient_at_that_power_factor_microvolt_per_K": {"300 K": 64, "600 K": 120, "900 K": 159}, "with_a_coefficient_of_at_least_100_microvolt_per_K": {"highest_power_factor_over_relaxation_time_1e10_W_per_m_K2_s": {"300 K": 11}, "doping_at_that_power_factor_per_cm3": {"300 K": 3e+20}, "seebeck_coefficient_at_that_power_factor_microvolt_per_K": {"300 K": 101}}, "gap_of_these_bands_eV": 0.74}, "ground_state": {"method": "r²SCAN+rVV10", "program": "dft", "energy_above_hull_meV_per_atom": 29, "magnetic_order": "none"}, "notes_on_the_results": {"notes": ["The bands are r²SCAN's, corrected by a fit to HSE06's own levels at 56 k-points. Near the edges the fit misses a point that is left out of it by about 8 meV, on average.", "The bands have a gap of 0.74 eV, against a gap of 0.21 eV in r²SCAN with spin–orbit coupling. HSE06 was made self-consistent on a thin k-mesh, which can widen a narrow gap by about 0.05 eV.", "Within 0.3 eV of their top, the valence bands have maxima at Γ (one valley) and at Γ (one valley, 0.28 eV lower). Near the valence band's top the fit misses one of HSE06's own levels by 42 meV, so a valley there may be only the fit's, and the holes' masses and coefficients may be well off.", "The undoped crystal's own electrons and holes change the coefficient by 10 μV/K or more up to 10¹⁸ per cm³ at 900 K, and the second set's often at heavier doping and lower temperature too. Those values hang on the gap, and on giving electrons and holes the same relaxation time.", "The undoped values hang on the gap, and the coefficient above all on the assumption that electrons and holes have the same relaxation time. At 600 K they hold only for a perfect crystal, since a real one's defects can outnumber so few carriers. At 300 K the gap is too wide for the sums to give them.", "The highest power factor is sought among the dopings of 10¹⁷ to 10²¹ per cm³ that give the coefficient the carriers' own sign, and leave the Fermi level within 0.5 eV of the gap. At 300, 600 and 900 K it is still rising at one of those limits. At 300 K its coefficient is under 100 μV/K in size, so the carriers' own conduction of heat would leave a poor thermoelectric."]}, "run_times": {"this_property": ["r²SCAN single point, 2 runs (8 atoms): 10 s (48 k-points) and 22 s (200 k-points) on 4 vCPUs (AMD EPYC).", "r²SCAN single point with band energies (8 atoms, 128 k-points, bands at 194 k-points): 18 s on 16 vCPUs (AMD EPYC).", "r²SCAN single point with band energies, 2 runs (8 atoms, 128 k-points, bands at 5 k-points): 17 to 18 s each on 4 vCPUs (AMD EPYC).", "r²SCAN+SOC single point with band energies, 8 runs (8 atoms, 96 k-points): from 19 s (bands at 7 k-points) to 43 s (bands at 83 k-points) on 16 vCPUs (AMD EPYC), summing to 4.2 min.", "Gaussian-process model of a hybrid's correction to the bands, 4 runs: 2 s each on 4 vCPUs (AMD EPYC), summing to 8 s.", "HSE06+SOC single point with band energies, 3 runs (8 atoms, 16 k-points, light settings): from 2.9 min (bands at 19 k-points) to 3.6 min (bands at 15 k-points) on 16 vCPUs (AMD EPYC), summing to 9.6 min.", "BoltzTraP2, band interpolation and Boltzmann transport (8 atoms, 8 bands, 404 irreducible k-points): 20 s on 4 vCPUs (AMD EPYC).", "BoltzTraP2, band interpolation and search for valleys (8 atoms, 8 bands, 404 irreducible k-points): 19 s on 4 vCPUs (AMD EPYC).", "Together these used 3.9 vCPU-hours."]}}